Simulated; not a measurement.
{"formula": "ScHf2Pd3", "space_group": "P4/mmm", "property": "electric field gradients and quadrupole couplings", "method": {"name": "r²SCAN", "program": "our DFT code", "known_error": "In our tests on 74 crystals, 83 quadrupole couplings of various elements lay typically 10% from the measured ones, and within 25% four times in five, though small ones can be far off."}, "notes": ["The gradients are for atoms at rest. Vzz is the tensor's principal value of largest size. A coupling is the size of eQVzz/h, for the isotope's tabulated quadrupole moment Q (Stone, IAEA, INDC(NDS)-0833, 2021). A site's number counts its element's sites in the structure's order.", "Spin–orbit coupling is left out, which can move the gradients at and beside Hf. In our tests it moved some heavy elements' by next to nothing, and Bi's in Bi₂Se₃ by over half."], "caution": "Some of these results are doubtful; see the notes after them.", "values": {"sites": {"Sc": {"Vzz_1e21_V_per_m2": -0.96, "asymmetry": 0.0, "Vzz_axis": "along c", "isotope": "45Sc", "quadrupole_coupling_size_MHz": 5.1, "highest_NQR_line_MHz": 1.09}, "Hf": {"Vzz_1e21_V_per_m2": 1.85, "asymmetry": 0.0, "isotope": "177Hf", "quadrupole_coupling_size_MHz": 150, "highest_NQR_line_MHz": 32.2}, "Pd1": {"Vzz_1e21_V_per_m2": -1.91, "asymmetry": 0.0, "isotope": "105Pd", "quadrupole_coupling_size_MHz": 30.4, "highest_NQR_line_MHz": 9.13}, "Pd2": {"Vzz_1e21_V_per_m2": null}}}, "structure": {"cell": {"a": 3.302, "c": 10.009}, "sites": [["Sc", "1a", 0, 0, 0], ["Hf", "2g", 0, 0, 0.3325], ["Pd", "1d", 0.5, 0.5, 0.5], ["Pd", "2h", 0.5, 0.5, 0.177]], "relaxed_in": "r²SCAN", "starting_structure": "a calculated one from the Alexandria database"}, "ground_state": {"method": "r²SCAN", "program": "our DFT code", "energy_above_hull_meV_per_atom": 59, "magnetic_order": "none"}, "notes_on_the_results": {"notes": ["In 10²¹ V/m², Vzz comes out as +0.01 (asymmetry 0.00) at Pd2. That isn't given as a value, since it changes much with the k-points.", "At Sc, a coarser mesh of k-points changes the gradient by 6%.", "The gradient at Pd1 is what is left of large parts that cancel. In our repeats of gradients over 0.3 × 10²¹ V/m² that passed our other checks, our DFT code's and VASP's sizes differed by over a quarter at 3 of 36 sites of Pd and 12 of 55 of Pt.", "At Hf and Pd1, a coarser mesh of k-points may change the gradient by up to a quarter, or by 0.04 × 10²¹ V/m² where it is small."]}, "run_times": {"this_property": ["Our DFT code, r²SCAN single point with electric field gradients (6 atoms, 3,528 k-points): 12 s on 16 vCPUs (AMD EPYC).", "Our DFT code, r²SCAN single point with electric field gradients (6 atoms, 1,800 k-points): 26 s on 4 vCPUs (AMD EPYC).", "Together these used 4.9 vCPU-minutes."]}}